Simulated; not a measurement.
{"formula": "LiTl2V3F12", "space_group": "R-3m", "property": "Bader charges", "method": {"name": "r²SCAN+U (U = 1 eV on V), with Bader's analysis of the density", "program": "our DFT code", "known_error": "In our tests on over 100 crystals, our DFT code's and VASP's mean charges of an element differed by 0.01 e in the median, and by about 0.3 e at most, in perchlorates, where our DFT code's match a calculation with all the electrons."}, "notes": ["A Bader charge is not an oxidation state: in a salt it's usually smaller, and in an alloy it also counts how the atoms share the space.", "Our own script averages the atoms' charges, and gives any maximum of the density on a bond between two like atoms of a non-metal or metalloid to those atoms.", "The values leave out spin–orbit coupling.", "The remaining notes are on the crystal's structure and ground state.", "In our tests on five chlorides and bromides, the gap in r²SCAN with a U was up to 1.5 eV too narrow. We have tested no fluoride, whose gap may be several eV too narrow.", "r²SCAN+U can choose the wrong magnetic order, or give one to a crystal that really has none."], "caution": "The crystal's structure or ground state is in some doubt; see the notes after the results.", "values": {"mean_charges_e": {"Li": 0.93, "Tl": 0.91, "V": 2.13, "F": -0.76}, "mean_basin_volumes_Å3": {"Li": 3.0, "Tl": 34.3, "V": 7.7, "F": 14.7}}, "structure": {"cell": {"a": 7.364, "c": 17.466}, "sites": [["Li", "3a", 0, 0, 0], ["Tl", "6c", 0, 0, 0.3475], ["V", "9d", 0.5, 0, 0.5], ["F", "18h", 0.1275, 0.8725, 0.1886], ["F", "18h", 0.1353, 0.8647, 0.9386]], "relaxed_in": "r²SCAN+U (U = 1 eV on V)", "starting_structure": "a calculated one from the Alexandria database"}, "ground_state": {"method": "r²SCAN+U", "program": "our DFT code", "energy_above_hull_meV_per_atom": 23, "magnetic_order": "ferromagnetic", "kind_of_order_is_decided_in_this_method": false}, "notes_on_the_results": {"notes": ["The remaining notes are on the crystal's structure and ground state.", "The magnetic order is undecided, since the lowest states are too close to rank with confidence.", "The gap depends on the order: in r²SCAN+U and on the same k-points, another state, with a net moment of 2.0 μB per formula unit, has a gap that is 0.27 eV wider."]}, "run_times": {"this_property": ["Our DFT code, r²SCAN+U single point with Bader charges (18 atoms, 196 k-points, spin-polarised): 13 s on 16 vCPUs (AMD EPYC)."]}}